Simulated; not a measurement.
{"material": "amorphous La₀.₇Zn₀.₃O₁.₁₆N₀.₁₃ on GaN", "family": "amorphous insulators on GaN and silicon carbide", "design": {"channel": "GaN", "host": "La", "guest": "Zn", "share": 0.3, "nitrogen": 0.1}, "what": "one periodic stack of amorphous La₀.₇Zn₀.₃O₁.₁₆N₀.₁₃ and GaN(0001), with two interfaces", "formula": "Ga120La33Zn14H18N127O62", "method": "Quenched from the melt with the learned potential PET-MAD, and partly relaxed in r²SCAN with the channel's inner planes held. The barriers use this stack's line-up, HSE06 edges for the channel, and dielectric-dependent PBE0 edges for the vibrating glass. The channel is two mirrored halves, whose backs are capped with hydrogen and face each other across a gap.", "check_against_measurements": {"summary": "Barriers for holes were compared with 18 photoemission values from three groups, mostly of simple oxides on GaN. A change of insulator within one group's values was 0.63 eV off, against 1.03 eV for predicting no change, but among the metal oxides alone it was hardly better than predicting no change. Barriers for electrons failed the same check (1.6 eV off, no better than no change), and oxynitrides, the interface's own dipole and the other properties are unchecked.", "properties": {"barrier for holes": {"bar": "missed, with an error in a change of 0.63 eV, where 0.5 was allowed and predicting no change gives 1.03", "least_change_taken_as_resolved": "0.65 eV"}}, "failed": {"barrier for electrons": "an error in a change of 1.63 eV, against a bar of 0.50 and 1.60 for predicting no change"}}, "known_limit": "Against 12 measured cases on GaN and SiC, ten of this method's conduction edges were within about 0.8 eV, as often high as low. MgO's was about 3 eV too low, and that of an oxide of Al and Ti 1.5 eV too high. So a change in the barrier for electrons between insulators was no better than predicting none.", "caveats": ["By our own rule, a cell is partly crystallised if its cations' strongest Bragg peak is over half a perfect crystal's. Glassy ones have 0.15 to 0.4 of it, and some lie between.", "The hybrid's gaps of these glasses can miss those of real films by about 2 eV either way. Silica's is 9.9 eV against a measured 8.9 (Afanas'ev and Stesmans, 2000), and MgO's barriers on GaN are 2.3 eV for holes and 0.1 for electrons, against a measured 1.2 and 2.8 (Supardan and colleagues, 2019)."], "against_photoemission": "This very pair wasn't compared. In the check's La₂O₃ on GaN, the barrier for holes is 0.97 eV below one group's measured value. Nitrogen moves the valence edge, and this design may miss by another amount.", "quench_ps": 13.8, "partly_crystallised": false, "strongest_bragg_peak_of_the_cations": 0.183, "barriers_ev": {"electrons": 0.803, "holes": -0.148}, "r2scan_gap_at_one_k_point_ev": 1.476, "largest_force_left_ev_angstrom": 0.196, "structure_from_learned_potential": {"lattice_angstrom": [[9.567, 5.524, 0.0], [-9.567, 5.524, 0.0], [0.0, 0.0, 48.719]], "sites_fractional": [["Ga", 0.9971, 0.4959, 0.5772], ["Ga", 0.1656, 0.8275, 0.576], ["Ga", 0.9799, 0.9773, 0.5735], ["Ga", 0.165, 0.3288, 0.5769], ["Ga", 0.3359, 0.6674, 0.5758], ["Ga", 0.3294, 0.1591, 0.5674], ["Ga", 0.5001, 0.5073, 0.5768], ["Ga", 0.6824, 0.8288, 0.5744], ["Ga", 0.5142, 0.0034, 0.5778], ["Ga", 0.666, 0.3361, 0.5801], ["Ga", 0.8319, 0.6797, 0.5738], ["Ga", 0.8371, 0.162, 0.5791], ["N", 0.1659, 0.6633, 0.563], ["N", 0.3374, 0.9945, 0.5634], ["N", 0.1575, 0.1546, 0.5637], ["N", 0.3301, 0.4964, 0.5631], ["N", 0.5096, 0.8334, 0.564], ["N", 0.4957, 0.3322, 0.5645], ["N", 0.6586, 0.6559, 0.5594], ["N", 0.8325, 0.0042, 0.5601], ["N", 0.6753, 0.1754, 0.5644], ["N", 0.8311, 0.5043, 0.5651], ["N", 0.0083, 0.8305, 0.5603], ["N", 0.9996, 0.3302, 0.5639], ["Ga", 0.166, 0.6654, 0.5229], ["Ga", 0.334, 0.9963, 0.522], ["Ga", 0.1632, 0.1657, 0.522], ["Ga", 0.3332, 0.4998, 0.523], ["Ga", 0.5018, 0.8334, 0.5233], ["Ga", 0.5031, 0.3366, 0.5226], ["Ga", 0.6655, 0.6657, 0.5209], ["Ga", 0.8324, 0.0014, 0.5214], ["Ga", 0.669, 0.1686, 0.524], ["Ga", 0.8331, 0.5004, 0.5238], ["Ga", 0.0013, 0.8328, 0.5212], ["Ga", 0.9989, 0.3322, 0.5235], ["N", 0.0, 0.5, 0.5095], ["N", 0.1667, 0.8333, 0.5095], ["N", 0.0, 0.0, 0.5095], ["N", 0.1667, 0.3333, 0.5095], ["N", 0.3333, 0.6667, 0.5095], ["N", 0.3333, 0.1667, 0.5095], ["N", 0.5, 0.5, 0.5095], ["N", 0.6667, 0.8333, 0.5095], ["N", 0.5, 0.0, 0.5095], ["N", 0.6667, 0.3333, 0.5095], ["N", 0.8333, 0.6667, 0.5095], ["N", 0.8333, 0.1667, 0.5095], ["Ga", 0.0, 0.5, 0.4693], ["Ga", 0.1667, 0.8333, 0.4693], ["Ga", 0.0, 0.0, 0.4693], ["Ga", 0.1667, 0.3333, 0.4693], ["Ga", 0.3333, 0.6667, 0.4693], ["Ga", 0.3333, 0.1667, 0.4693], ["Ga", 0.5, 0.5, 0.4693], ["Ga", 0.6667, 0.8333, 0.4693], ["Ga", 0.5, 0.0, 0.4693], ["Ga", 0.6667, 0.3333, 0.4693], ["Ga", 0.8333, 0.6667, 0.4693], ["Ga", 0.8333, 0.1667, 0.4693], ["N", 0.1667, 0.6667, 0.4562], ["N", 0.3333, 1.0, 0.4562], ["N", 0.1667, 0.1667, 0.4562], ["N", 0.3333, 0.5, 0.4562], ["N", 0.5, 0.8333, 0.4562], ["N", 0.5, 0.3333, 0.4562], ["N", 0.6667, 0.6667, 0.4562], ["N", 0.8333, 1.0, 0.4562], ["N", 0.6667, 0.1667, 0.4562], ["N", 0.8333, 0.5, 0.4562], ["N", 0.0, 0.8333, 0.4562], ["N", 1.0, 0.3333, 0.4562], ["Ga", 0.1667, 0.6667, 0.416], ["Ga", 0.3333, 1.0, 0.416], ["Ga", 0.1667, 0.1667, 0.416], ["Ga", 0.3333, 0.5, 0.416], ["Ga", 0.5, 0.8333, 0.416], ["Ga", 0.5, 0.3333, 0.416], ["Ga", 0.6667, 0.6667, 0.416], ["Ga", 0.8333, 1.0, 0.416], ["Ga", 0.6667, 0.1667, 0.416], ["Ga", 0.8333, 0.5, 0.416], ["Ga", 0.0, 0.8333, 0.416], ["Ga", 1.0, 0.3333, 0.416], ["N", 0.0, 0.5, 0.4028], ["N", 0.1667, 0.8333, 0.4028], ["N", 0.0, 0.0, 0.4028], ["N", 0.1667, 0.3333, 0.4028], ["N", 0.3333, 0.6667, 0.4028], ["N", 0.3333, 0.1667, 0.4028], ["N", 0.5, 0.5, 0.4028], ["N", 0.6667, 0.8333, 0.4028], ["N", 0.5, 0.0, 0.4028], ["N", 0.6667, 0.3333, 0.4028], ["N", 0.8333, 0.6667, 0.4028], ["N", 0.8333, 0.1667, 0.4028], ["Ga", 0.0, 0.5, 0.3627], ["Ga", 0.1667, 0.8333, 0.3627], ["Ga", 0.0, 0.0, 0.3627], ["Ga", 0.1667, 0.3333, 0.3627], ["Ga", 0.3333, 0.6667, 0.3627], ["Ga", 0.3333, 0.1667, 0.3627], ["Ga", 0.5, 0.5, 0.3627], ["Ga", 0.6667, 0.8333, 0.3627], ["Ga", 0.5, 0.0, 0.3627], ["Ga", 0.6667, 0.3333, 0.3627], ["Ga", 0.8333, 0.6667, 0.3627], ["Ga", 0.8333, 0.1667, 0.3627], ["N", 0.1667, 0.6667, 0.3495], ["N", 0.3333, 1.0, 0.3495], ["N", 0.1667, 0.1667, 0.3495], ["N", 0.3333, 0.5, 0.3495], ["N", 0.5, 0.8333, 0.3495], ["N", 0.5, 0.3333, 0.3495], ["N", 0.6667, 0.6667, 0.3495], ["N", 0.8333, 1.0, 0.3495], ["N", 0.6667, 0.1667, 0.3495], ["N", 0.8333, 0.5, 0.3495], ["N", 0.0, 0.8333, 0.3495], ["N", 1.0, 0.3333, 0.3495], ["H", 0.3333, 1.0, 0.3286], ["H", 0.1667, 0.1667, 0.3286], ["H", 0.3333, 0.5, 0.3286], ["H", 0.5, 0.8333, 0.3286], ["H", 0.6667, 0.6667, 0.3286], ["H", 0.6667, 0.1667, 0.3286], ["H", 0.8333, 0.5, 0.3286], ["H", 0.0, 0.8333, 0.3286], ["H", 1.0, 0.3333, 0.3286], ["Ga", 0.0052, 0.4985, 0.9971], ["Ga", 0.1671, 0.8342, 0.9984], ["Ga", 0.002, 0.0091, 0.0012], ["Ga", 0.1753, 0.3368, 0.0011], ["Ga", 0.3324, 0.6701, 0.001], ["Ga", 0.3306, 0.163, 0.9989], ["Ga", 0.5008, 0.5028, 0.0094], ["Ga", 0.6656, 0.8337, 0.9998], ["Ga", 0.4997, 0.0025, 0.9986], ["Ga", 0.6673, 0.3406, 0.0001], ["Ga", 0.839, 0.6734, 0.0003], ["Ga", 0.8288, 0.1637, 0.9988], ["N", 0.1635, 0.6665, 0.013], ["N", 0.3333, 0.9997, 0.0126], ["N", 0.1715, 0.17, 0.0142], ["N", 0.336, 0.5066, 0.0151], ["N", 0.5016, 0.8367, 0.013], ["N", 0.4969, 0.3323, 0.0134], ["N", 0.6699, 0.6695, 0.0136], ["N", 0.8301, 0.9997, 0.0133], ["N", 0.6665, 0.1716, 0.0122], ["N", 0.8384, 0.5037, 0.0125], ["N", 0.0033, 0.8404, 0.0127], ["N", 0.0008, 0.3306, 0.0116], ["Ga", 0.1652, 0.6666, 0.0529], ["Ga", 0.3332, 0.9993, 0.0528], ["Ga", 0.1677, 0.1669, 0.0537], ["Ga", 0.3313, 0.5008, 0.0551], ["Ga", 0.5003, 0.8343, 0.0531], ["Ga", 0.4993, 0.3302, 0.0543], ["Ga", 0.6699, 0.6698, 0.0545], ["Ga", 0.8332, 0.0006, 0.0533], ["Ga", 0.6667, 0.1667, 0.0527], ["Ga", 0.835, 0.5005, 0.0528], ["Ga", 0.0016, 0.8348, 0.053], ["Ga", 0.9994, 0.3332, 0.0525], ["N", 0.0, 0.5, 0.0664], ["N", 0.1667, 0.8333, 0.0664], ["N", 0.0, 0.0, 0.0664], ["N", 0.1667, 0.3333, 0.0664], ["N", 0.3333, 0.6667, 0.0664], ["N", 0.3333, 0.1667, 0.0664], ["N", 0.5, 0.5, 0.0664], ["N", 0.6667, 0.8333, 0.0664], ["N", 0.5, 0.0, 0.0664], ["N", 0.6667, 0.3333, 0.0664], ["N", 0.8333, 0.6667, 0.0664], ["N", 0.8333, 0.1667, 0.0664], ["Ga", 0.0, 0.5, 0.1066], ["Ga", 0.1667, 0.8333, 0.1066], ["Ga", 0.0, 0.0, 0.1066], ["Ga", 0.1667, 0.3333, 0.1066], ["Ga", 0.3333, 0.6667, 0.1066], ["Ga", 0.3333, 0.1667, 0.1066], ["Ga", 0.5, 0.5, 0.1066], ["Ga", 0.6667, 0.8333, 0.1066], ["Ga", 0.5, 0.0, 0.1066], ["Ga", 0.6667, 0.3333, 0.1066], ["Ga", 0.8333, 0.6667, 0.1066], ["Ga", 0.8333, 0.1667, 0.1066], ["N", 0.1667, 0.6667, 0.1198], ["N", 0.3333, 1.0, 0.1198], ["N", 0.1667, 0.1667, 0.1198], ["N", 0.3333, 0.5, 0.1198], ["N", 0.5, 0.8333, 0.1198], ["N", 0.5, 0.3333, 0.1198], ["N", 0.6667, 0.6667, 0.1198], ["N", 0.8333, 1.0, 0.1198], ["N", 0.6667, 0.1667, 0.1198], ["N", 0.8333, 0.5, 0.1198], ["N", 0.0, 0.8333, 0.1198], ["N", 1.0, 0.3333, 0.1198], ["Ga", 0.1667, 0.6667, 0.1599], ["Ga", 0.3333, 1.0, 0.1599], ["Ga", 0.1667, 0.1667, 0.1599], ["Ga", 0.3333, 0.5, 0.1599], ["Ga", 0.5, 0.8333, 0.1599], ["Ga", 0.5, 0.3333, 0.1599], ["Ga", 0.6667, 0.6667, 0.1599], ["Ga", 0.8333, 1.0, 0.1599], ["Ga", 0.6667, 0.1667, 0.1599], ["Ga", 0.8333, 0.5, 0.1599], ["Ga", 0.0, 0.8333, 0.1599], ["Ga", 1.0, 0.3333, 0.1599], ["N", 0.0, 0.5, 0.1731], ["N", 0.1667, 0.8333, 0.1731], ["N", 0.0, 0.0, 0.1731], ["N", 0.1667, 0.3333, 0.1731], ["N", 0.3333, 0.6667, 0.1731], ["N", 0.3333, 0.1667, 0.1731], ["N", 0.5, 0.5, 0.1731], ["N", 0.6667, 0.8333, 0.1731], ["N", 0.5, 0.0, 0.1731], ["N", 0.6667, 0.3333, 0.1731], ["N", 0.8333, 0.6667, 0.1731], ["N", 0.8333, 0.1667, 0.1731], ["Ga", 0.0, 0.5, 0.2132], ["Ga", 0.1667, 0.8333, 0.2132], ["Ga", 0.0, 0.0, 0.2132], ["Ga", 0.1667, 0.3333, 0.2132], ["Ga", 0.3333, 0.6667, 0.2132], ["Ga", 0.3333, 0.1667, 0.2132], ["Ga", 0.5, 0.5, 0.2132], ["Ga", 0.6667, 0.8333, 0.2132], ["Ga", 0.5, 0.0, 0.2132], ["Ga", 0.6667, 0.3333, 0.2132], ["Ga", 0.8333, 0.6667, 0.2132], ["Ga", 0.8333, 0.1667, 0.2132], ["N", 0.1667, 0.6667, 0.2264], ["N", 0.3333, 1.0, 0.2264], ["N", 0.1667, 0.1667, 0.2264], ["N", 0.3333, 0.5, 0.2264], ["N", 0.5, 0.8333, 0.2264], ["N", 0.5, 0.3333, 0.2264], ["N", 0.6667, 0.6667, 0.2264], ["N", 0.8333, 1.0, 0.2264], ["N", 0.6667, 0.1667, 0.2264], ["N", 0.8333, 0.5, 0.2264], ["N", 0.0, 0.8333, 0.2264], ["N", 1.0, 0.3333, 0.2264], ["H", 0.3333, 1.0, 0.2473], ["H", 0.1667, 0.1667, 0.2473], ["H", 0.3333, 0.5, 0.2473], ["H", 0.5, 0.8333, 0.2473], ["H", 0.6667, 0.6667, 0.2473], ["H", 0.6667, 0.1667, 0.2473], ["H", 0.8333, 0.5, 0.2473], ["H", 0.0, 0.8333, 0.2473], ["H", 1.0, 0.3333, 0.2473], ["La", 0.6351, 0.1976, 0.932], ["La", 0.7495, 0.1189, 0.8669], ["O", 0.4355, 0.7922, 0.843], ["La", 0.1533, 0.8529, 0.7449], ["O", 0.8173, 0.7644, 0.7725], ["Zn", 0.8515, 0.5165, 0.9534], ["O", 0.6014, 0.9116, 0.6677], ["O", 0.4111, 0.4077, 0.8589], ["Zn", 0.667, 0.9984, 0.6321], ["Zn", 0.7074, 0.3001, 0.8188], ["O", 0.3059, 0.371, 0.7392], ["N", 0.8513, 0.1239, 0.6178], ["O", 0.1841, 0.9984, 0.8818], ["O", 0.1408, 0.5329, 0.7876], ["O", 0.9103, 0.8064, 0.8255], ["O", 0.3286, 0.6783, 0.6129], ["La", 0.6406, 0.4447, 0.8668], ["O", 0.1892, 0.5935, 0.6643], ["O", 0.4564, 0.6748, 0.7159], ["O", 0.1629, 0.8525, 0.7947], ["La", 0.9416, 0.8273, 0.8721], ["O", 0.5471, 0.005, 0.8977], ["O", 0.2672, 0.2353, 0.8117], ["O", 0.1988, 0.2446, 0.9134], ["La", 0.9913, 0.651, 0.8126], ["O", 0.2578, 0.7168, 0.9046], ["O", 0.8504, 0.3557, 0.7867], ["O", 0.6587, 0.3735, 0.9627], ["O", 0.6458, 0.9252, 0.7891], ["N", 0.8765, 0.9197, 0.9108], ["La", 0.3983, 0.6055, 0.872], ["O", 0.9564, 0.1428, 0.6847], ["La", 0.0271, 0.3394, 0.8194], ["Zn", 0.6532, 0.5871, 0.7678], ["La", 0.0698, 0.0228, 0.8006], ["N", 0.0037, 0.487, 0.9565], ["N", 0.8695, 0.3833, 0.8458], ["O", 0.3246, 0.6721, 0.9638], ["O", 0.8496, 0.2712, 0.9034], ["O", 0.2058, 0.0818, 0.7587], ["La", 0.3778, 0.3172, 0.6329], ["O", 0.1651, 0.8332, 0.9602], ["O", 0.0242, 0.6021, 0.7314], ["O", 0.6407, 0.6667, 0.6711], ["O", 0.3268, 0.4185, 0.6665], ["Zn", 0.4352, 0.4227, 0.8192], ["O", 0.0113, 0.0526, 0.9643], ["La", 0.19, 0.2153, 0.8671], ["O", 0.967, 0.1215, 0.8422], ["Zn", 0.003, 0.4599, 0.7581], ["O", 0.8417, 0.6787, 0.9624], ["O", 0.3412, 0.1001, 0.6517], ["O", 0.9203, 0.8805, 0.6536], ["Zn", 0.7821, 0.9097, 0.7625], ["La", 0.7214, 0.6891, 0.9252], ["O", 0.6437, 0.3591, 0.6173], ["O", 0.6119, 0.407, 0.8159], ["La", 0.4864, 0.9029, 0.7131], ["La", 0.034, 0.3339, 0.6474], ["La", 0.6706, 0.7614, 0.8179], ["O", 0.4817, 0.6061, 0.916], ["O", 0.5209, 0.1282, 0.7742], ["La", 0.7988, 0.4522, 0.7083], ["Zn", 0.1631, 0.667, 0.9461], ["O", 0.7268, 0.9657, 0.73], ["O", 0.6495, 0.166, 0.7114], ["N", 0.8223, 0.8182, 0.5997], ["O", 0.8452, 0.3375, 0.6713], ["O", 0.9451, 0.3051, 0.7327], ["O", 0.941, 0.6501, 0.6771], ["O", 0.9952, 0.4857, 0.6149], ["O", 0.6249, 0.4563, 0.7397], ["La", 0.4389, 0.9286, 0.8011], ["O", 0.3619, 0.8226, 0.7554], ["La", 0.4249, 0.2688, 0.7704], ["Zn", 0.1518, 0.6537, 0.6287], ["O", 0.9504, 0.1006, 0.7727], ["La", 0.1233, 0.9131, 0.6713], ["La", 0.6132, 0.2126, 0.655], ["O", 0.5853, 0.1092, 0.8356], ["La", 0.3429, 0.5936, 0.7602], ["N", 0.5271, 0.028, 0.616], ["La", 0.1368, 0.996, 0.9346], ["La", 0.4035, 0.3715, 0.9379], ["La", 0.3298, 0.8969, 0.8721], ["La", 0.7666, 0.6108, 0.6424], ["O", 0.6167, 0.4063, 0.6745], ["O", 0.6587, 0.6744, 0.8625], ["O", 0.5179, 0.5414, 0.6149], ["La", 0.0047, 0.5119, 0.8835], ["O", 0.2521, 0.8492, 0.7014], ["Zn", 0.8304, 0.9828, 0.945], ["O", 0.8146, 0.1454, 0.96], ["Zn", 0.8897, 0.9759, 0.6252], ["Zn", 0.3444, 0.964, 0.6256], ["Zn", 0.8316, 0.1976, 0.6992], ["La", 0.0817, 0.1752, 0.7307], ["La", 0.7372, 0.1528, 0.7603], ["O", 0.5435, 0.324, 0.9064], ["O", 0.1586, 0.8289, 0.6154], ["La", 0.7971, 0.8876, 0.6914], ["O", 0.088, 0.7158, 0.8544], ["N", 0.4982, 0.5695, 0.791], ["La", 0.0298, 0.2896, 0.9385], ["O", 0.2238, 0.3669, 0.9649], ["O", 0.0347, 0.9473, 0.7115], ["O", 0.6668, 0.8201, 0.9617], ["O", 0.8487, 0.6051, 0.8954], ["O", 0.3303, 0.1623, 0.9609], ["La", 0.4804, 0.82, 0.9346], ["Zn", 0.1107, 0.6442, 0.6936], ["La", 0.435, 0.6638, 0.6512], ["O", 0.1587, 0.4316, 0.8617], ["O", 0.1821, 0.3091, 0.614], ["O", 0.5076, 0.0071, 0.9609], ["La", 0.4809, 0.4819, 0.7038]]}, "structure_after_r2scan": {"lattice_angstrom": [[9.567, 5.524, 0.0], [-9.567, 5.524, 0.0], [0.0, 0.0, 48.719]], "sites_fractional": [["Ga", 0.9978, 0.4966, 0.5773], ["Ga", 0.1657, 0.8284, 0.5761], ["Ga", 0.9809, 0.9788, 0.574], ["Ga", 0.1646, 0.3297, 0.5772], ["Ga", 0.3359, 0.668, 0.5763], ["Ga", 0.33, 0.1607, 0.5678], ["Ga", 0.5009, 0.5094, 0.577], ["Ga", 0.6831, 0.8296, 0.5747], ["Ga", 0.5138, 0.0044, 0.5781], ["Ga", 0.6659, 0.3379, 0.58], ["Ga", 0.8329, 0.6813, 0.574], ["Ga", 0.8371, 0.1635, 0.5793], ["N", 0.1665, 0.6643, 0.563], ["N", 0.3374, 0.9956, 0.5634], ["N", 0.158, 0.1559, 0.5636], ["N", 0.3303, 0.4975, 0.5633], ["N", 0.5098, 0.834, 0.5642], ["N", 0.496, 0.334, 0.5643], ["N", 0.6597, 0.6574, 0.5594], ["N", 0.8331, 0.005, 0.5602], ["N", 0.6747, 0.1765, 0.5644], ["N", 0.8321, 0.5058, 0.565], ["N", 0.0089, 0.832, 0.5604], ["N", 0.9998, 0.3311, 0.5637], ["Ga", 0.1661, 0.6655, 0.5231], ["Ga", 0.334, 0.9965, 0.5222], ["Ga", 0.163, 0.1657, 0.5223], ["Ga", 0.3331, 0.5, 0.5233], ["Ga", 0.5019, 0.8334, 0.5236], ["Ga", 0.5029, 0.3368, 0.5228], ["Ga", 0.6655, 0.6658, 0.521], ["Ga", 0.8325, 0.0015, 0.5216], ["Ga", 0.6691, 0.1687, 0.5242], ["Ga", 0.8333, 0.5007, 0.524], ["Ga", 0.0014, 0.8331, 0.5214], ["Ga", 0.999, 0.3323, 0.5237], ["N", 0.0, 0.5, 0.5095], ["N", 0.1667, 0.8333, 0.5095], ["N", 0.0, 0.0, 0.5095], ["N", 0.1667, 0.3333, 0.5095], ["N", 0.3333, 0.6667, 0.5095], ["N", 0.3333, 0.1667, 0.5095], ["N", 0.5, 0.5, 0.5095], ["N", 0.6667, 0.8333, 0.5095], ["N", 0.5, 0.0, 0.5095], ["N", 0.6667, 0.3333, 0.5095], ["N", 0.8333, 0.6667, 0.5095], ["N", 0.8333, 0.1667, 0.5095], ["Ga", 0.0, 0.5, 0.4693], ["Ga", 0.1667, 0.8333, 0.4693], ["Ga", 0.0, 0.0, 0.4693], ["Ga", 0.1667, 0.3333, 0.4693], ["Ga", 0.3333, 0.6667, 0.4693], ["Ga", 0.3333, 0.1667, 0.4693], ["Ga", 0.5, 0.5, 0.4693], ["Ga", 0.6667, 0.8333, 0.4693], ["Ga", 0.5, 0.0, 0.4693], ["Ga", 0.6667, 0.3333, 0.4693], ["Ga", 0.8333, 0.6667, 0.4693], ["Ga", 0.8333, 0.1667, 0.4693], ["N", 0.1667, 0.6667, 0.4562], ["N", 0.3333, 1.0, 0.4562], ["N", 0.1667, 0.1667, 0.4562], ["N", 0.3333, 0.5, 0.4562], ["N", 0.5, 0.8333, 0.4562], ["N", 0.5, 0.3333, 0.4562], ["N", 0.6667, 0.6667, 0.4562], ["N", 0.8333, 1.0, 0.4562], ["N", 0.6667, 0.1667, 0.4562], ["N", 0.8333, 0.5, 0.4562], ["N", 0.0, 0.8333, 0.4562], ["N", 1.0, 0.3333, 0.4562], ["Ga", 0.1667, 0.6667, 0.416], ["Ga", 0.3333, 1.0, 0.416], ["Ga", 0.1667, 0.1667, 0.416], ["Ga", 0.3333, 0.5, 0.416], ["Ga", 0.5, 0.8333, 0.416], ["Ga", 0.5, 0.3333, 0.416], ["Ga", 0.6667, 0.6667, 0.416], ["Ga", 0.8333, 1.0, 0.416], ["Ga", 0.6667, 0.1667, 0.416], ["Ga", 0.8333, 0.5, 0.416], ["Ga", 0.0, 0.8333, 0.416], ["Ga", 1.0, 0.3333, 0.416], ["N", 0.0, 0.5, 0.4028], ["N", 0.1667, 0.8333, 0.4028], ["N", 0.0, 0.0, 0.4028], ["N", 0.1667, 0.3333, 0.4028], ["N", 0.3333, 0.6667, 0.4028], ["N", 0.3333, 0.1667, 0.4028], ["N", 0.5, 0.5, 0.4028], ["N", 0.6667, 0.8333, 0.4028], ["N", 0.5, 0.0, 0.4028], ["N", 0.6667, 0.3333, 0.4028], ["N", 0.8333, 0.6667, 0.4028], ["N", 0.8333, 0.1667, 0.4028], ["Ga", 0.0, 0.5, 0.3627], ["Ga", 0.1667, 0.8333, 0.3627], ["Ga", 0.0, 0.0, 0.3627], ["Ga", 0.1667, 0.3333, 0.3627], ["Ga", 0.3333, 0.6667, 0.3627], ["Ga", 0.3333, 0.1667, 0.3627], ["Ga", 0.5, 0.5, 0.3627], ["Ga", 0.6667, 0.8333, 0.3627], ["Ga", 0.5, 0.0, 0.3627], ["Ga", 0.6667, 0.3333, 0.3627], ["Ga", 0.8333, 0.6667, 0.3627], ["Ga", 0.8333, 0.1667, 0.3627], ["N", 0.1667, 0.6667, 0.3495], ["N", 0.3333, 1.0, 0.3495], ["N", 0.1667, 0.1667, 0.3495], ["N", 0.3333, 0.5, 0.3495], ["N", 0.5, 0.8333, 0.3495], ["N", 0.5, 0.3333, 0.3495], ["N", 0.6667, 0.6667, 0.3495], ["N", 0.8333, 1.0, 0.3495], ["N", 0.6667, 0.1667, 0.3495], ["N", 0.8333, 0.5, 0.3495], ["N", 0.0, 0.8333, 0.3495], ["N", 1.0, 0.3333, 0.3495], ["H", 0.3333, 1.0, 0.3286], ["H", 0.1667, 0.1667, 0.3286], ["H", 0.3333, 0.5, 0.3286], ["H", 0.5, 0.8333, 0.3286], ["H", 0.6667, 0.6667, 0.3286], ["H", 0.6667, 0.1667, 0.3286], ["H", 0.8333, 0.5, 0.3286], ["H", 0.0, 0.8333, 0.3286], ["H", 1.0, 0.3333, 0.3286], ["Ga", 0.0032, 0.4978, 0.9969], ["Ga", 0.1651, 0.8319, 0.9976], ["Ga", 0.0005, 0.0074, 0.001], ["Ga", 0.1736, 0.3353, 0.0008], ["Ga", 0.3298, 0.6687, 0.001], ["Ga", 0.3282, 0.1609, 0.9984], ["Ga", 0.4992, 0.5013, 0.0088], ["Ga", 0.6638, 0.8319, 0.9996], ["Ga", 0.498, 0.0006, 0.9987], ["Ga", 0.6655, 0.339, 0.9999], ["Ga", 0.8365, 0.6712, 1.0], ["Ga", 0.8271, 0.1615, 0.9988], ["N", 0.1614, 0.6655, 0.0131], ["N", 0.3312, 0.9976, 0.0125], ["N", 0.1701, 0.1688, 0.0142], ["N", 0.3345, 0.5053, 0.015], ["N", 0.5, 0.835, 0.0131], ["N", 0.4951, 0.3307, 0.0133], ["N", 0.6683, 0.6681, 0.0138], ["N", 0.8285, 0.998, 0.0134], ["N", 0.6652, 0.1703, 0.0123], ["N", 0.8365, 0.5024, 0.0126], ["N", 0.0017, 0.8385, 0.0125], ["N", 0.9994, 0.3295, 0.0117], ["Ga", 0.1647, 0.6666, 0.0527], ["Ga", 0.3327, 0.9989, 0.0524], ["Ga", 0.1675, 0.1668, 0.0535], ["Ga", 0.3312, 0.5008, 0.0548], ["Ga", 0.5002, 0.8342, 0.0529], ["Ga", 0.499, 0.33, 0.054], ["Ga", 0.6696, 0.6696, 0.0542], ["Ga", 0.8329, 0.0003, 0.0532], ["Ga", 0.6665, 0.1666, 0.0525], ["Ga", 0.8349, 0.5004, 0.0526], ["Ga", 0.0015, 0.8345, 0.0526], ["Ga", 0.9992, 0.333, 0.0522], ["N", 0.0, 0.5, 0.0664], ["N", 0.1667, 0.8333, 0.0664], ["N", 0.0, 0.0, 0.0664], ["N", 0.1667, 0.3333, 0.0664], ["N", 0.3333, 0.6667, 0.0664], ["N", 0.3333, 0.1667, 0.0664], ["N", 0.5, 0.5, 0.0664], ["N", 0.6667, 0.8333, 0.0664], ["N", 0.5, 0.0, 0.0664], ["N", 0.6667, 0.3333, 0.0664], ["N", 0.8333, 0.6667, 0.0664], ["N", 0.8333, 0.1667, 0.0664], ["Ga", 0.0, 0.5, 0.1066], ["Ga", 0.1667, 0.8333, 0.1066], ["Ga", 0.0, 0.0, 0.1066], ["Ga", 0.1667, 0.3333, 0.1066], ["Ga", 0.3333, 0.6667, 0.1066], ["Ga", 0.3333, 0.1667, 0.1066], ["Ga", 0.5, 0.5, 0.1066], ["Ga", 0.6667, 0.8333, 0.1066], ["Ga", 0.5, 0.0, 0.1066], ["Ga", 0.6667, 0.3333, 0.1066], ["Ga", 0.8333, 0.6667, 0.1066], ["Ga", 0.8333, 0.1667, 0.1066], ["N", 0.1667, 0.6667, 0.1198], ["N", 0.3333, 1.0, 0.1198], ["N", 0.1667, 0.1667, 0.1198], ["N", 0.3333, 0.5, 0.1198], ["N", 0.5, 0.8333, 0.1198], ["N", 0.5, 0.3333, 0.1198], ["N", 0.6667, 0.6667, 0.1198], ["N", 0.8333, 1.0, 0.1198], ["N", 0.6667, 0.1667, 0.1198], ["N", 0.8333, 0.5, 0.1198], ["N", 0.0, 0.8333, 0.1198], ["N", 1.0, 0.3333, 0.1198], ["Ga", 0.1667, 0.6667, 0.1599], ["Ga", 0.3333, 1.0, 0.1599], ["Ga", 0.1667, 0.1667, 0.1599], ["Ga", 0.3333, 0.5, 0.1599], ["Ga", 0.5, 0.8333, 0.1599], ["Ga", 0.5, 0.3333, 0.1599], ["Ga", 0.6667, 0.6667, 0.1599], ["Ga", 0.8333, 1.0, 0.1599], ["Ga", 0.6667, 0.1667, 0.1599], ["Ga", 0.8333, 0.5, 0.1599], ["Ga", 0.0, 0.8333, 0.1599], ["Ga", 1.0, 0.3333, 0.1599], ["N", 0.0, 0.5, 0.1731], ["N", 0.1667, 0.8333, 0.1731], ["N", 0.0, 0.0, 0.1731], ["N", 0.1667, 0.3333, 0.1731], ["N", 0.3333, 0.6667, 0.1731], ["N", 0.3333, 0.1667, 0.1731], ["N", 0.5, 0.5, 0.1731], ["N", 0.6667, 0.8333, 0.1731], ["N", 0.5, 0.0, 0.1731], ["N", 0.6667, 0.3333, 0.1731], ["N", 0.8333, 0.6667, 0.1731], ["N", 0.8333, 0.1667, 0.1731], ["Ga", 0.0, 0.5, 0.2132], ["Ga", 0.1667, 0.8333, 0.2132], ["Ga", 0.0, 0.0, 0.2132], ["Ga", 0.1667, 0.3333, 0.2132], ["Ga", 0.3333, 0.6667, 0.2132], ["Ga", 0.3333, 0.1667, 0.2132], ["Ga", 0.5, 0.5, 0.2132], ["Ga", 0.6667, 0.8333, 0.2132], ["Ga", 0.5, 0.0, 0.2132], ["Ga", 0.6667, 0.3333, 0.2132], ["Ga", 0.8333, 0.6667, 0.2132], ["Ga", 0.8333, 0.1667, 0.2132], ["N", 0.1667, 0.6667, 0.2264], ["N", 0.3333, 1.0, 0.2264], ["N", 0.1667, 0.1667, 0.2264], ["N", 0.3333, 0.5, 0.2264], ["N", 0.5, 0.8333, 0.2264], ["N", 0.5, 0.3333, 0.2264], ["N", 0.6667, 0.6667, 0.2264], ["N", 0.8333, 1.0, 0.2264], ["N", 0.6667, 0.1667, 0.2264], ["N", 0.8333, 0.5, 0.2264], ["N", 0.0, 0.8333, 0.2264], ["N", 1.0, 0.3333, 0.2264], ["H", 0.3333, 1.0, 0.2473], ["H", 0.1667, 0.1667, 0.2473], ["H", 0.3333, 0.5, 0.2473], ["H", 0.5, 0.8333, 0.2473], ["H", 0.6667, 0.6667, 0.2473], ["H", 0.6667, 0.1667, 0.2473], ["H", 0.8333, 0.5, 0.2473], ["H", 0.0, 0.8333, 0.2473], ["H", 1.0, 0.3333, 0.2473], ["La", 0.6295, 0.1914, 0.9322], ["La", 0.7261, 0.1114, 0.8654], ["O", 0.4507, 0.7847, 0.8414], ["La", 0.1506, 0.864, 0.7442], ["O", 0.8257, 0.7861, 0.7687], ["Zn", 0.8475, 0.5134, 0.9524], ["O", 0.6014, 0.9206, 0.6683], ["O", 0.3933, 0.4041, 0.8603], ["Zn", 0.6669, 0.0012, 0.6322], ["Zn", 0.6657, 0.2757, 0.8168], ["O", 0.304, 0.3821, 0.7401], ["N", 0.8506, 0.1282, 0.6179], ["O", 0.1735, 0.989, 0.8814], ["O", 0.1457, 0.5324, 0.787], ["O", 0.8942, 0.7951, 0.8241], ["O", 0.3267, 0.6802, 0.6133], ["La", 0.6213, 0.432, 0.8662], ["O", 0.1848, 0.5978, 0.6649], ["O", 0.4595, 0.6862, 0.7163], ["O", 0.1558, 0.8536, 0.7939], ["La", 0.9326, 0.8108, 0.8706], ["O", 0.5334, 0.9943, 0.8994], ["O", 0.241, 0.2464, 0.8121], ["O", 0.1856, 0.2362, 0.9131], ["La", 0.9792, 0.6443, 0.8095], ["O", 0.2492, 0.7005, 0.9041], ["O", 0.8579, 0.3834, 0.7854], ["O", 0.6551, 0.3687, 0.9627], ["O", 0.6435, 0.9408, 0.7906], ["N", 0.8767, 0.906, 0.9116], ["La", 0.3777, 0.5987, 0.873], ["O", 0.9556, 0.1488, 0.6853], ["La", 0.0149, 0.3245, 0.816], ["Zn", 0.6603, 0.6061, 0.7681], ["La", 0.0555, 0.0183, 0.8], ["N", 0.999, 0.4837, 0.9568], ["N", 0.8226, 0.3412, 0.8446], ["O", 0.3165, 0.6698, 0.9642], ["O", 0.8394, 0.2588, 0.903], ["O", 0.2064, 0.0933, 0.7597], ["La", 0.3769, 0.326, 0.6338], ["O", 0.1561, 0.8267, 0.9596], ["O", 0.024, 0.6147, 0.7317], ["O", 0.6356, 0.6719, 0.6721], ["O", 0.3222, 0.4247, 0.6675], ["Zn", 0.4164, 0.4302, 0.8206], ["O", 0.0071, 0.0495, 0.9644], ["La", 0.17, 0.2071, 0.8661], ["O", 0.9514, 0.1057, 0.8407], ["Zn", 0.0095, 0.4717, 0.7573], ["O", 0.8298, 0.6701, 0.9623], ["O", 0.3368, 0.1053, 0.6506], ["O", 0.9128, 0.8829, 0.6543], ["Zn", 0.7747, 0.925, 0.7644], ["La", 0.7134, 0.6804, 0.924], ["O", 0.6438, 0.3645, 0.6168], ["O", 0.5754, 0.3883, 0.8173], ["La", 0.4859, 0.9131, 0.7131], ["La", 0.0334, 0.338, 0.6487], ["La", 0.6558, 0.7682, 0.8211], ["O", 0.4726, 0.5983, 0.9164], ["O", 0.5427, 0.1583, 0.7843], ["La", 0.799, 0.4582, 0.7089], ["Zn", 0.1567, 0.6605, 0.9438], ["O", 0.7316, 0.9854, 0.7304], ["O", 0.6447, 0.1766, 0.7137], ["N", 0.8243, 0.8198, 0.5999], ["O", 0.8387, 0.3361, 0.6716], ["O", 0.9423, 0.3183, 0.7313], ["O", 0.9378, 0.6558, 0.6773], ["O", 0.9977, 0.4859, 0.6148], ["O", 0.6247, 0.4663, 0.7406], ["La", 0.4275, 0.9272, 0.8021], ["O", 0.3659, 0.8434, 0.7551], ["La", 0.4231, 0.2856, 0.773], ["Zn", 0.1492, 0.656, 0.629], ["O", 0.9473, 0.1233, 0.7744], ["La", 0.1203, 0.9202, 0.6707], ["La", 0.6122, 0.2189, 0.6544], ["O", 0.5111, 0.0737, 0.8432], ["La", 0.3473, 0.6048, 0.7606], ["N", 0.5251, 0.0294, 0.6162], ["La", 0.1269, 0.9903, 0.9334], ["La", 0.3939, 0.3622, 0.9363], ["La", 0.3313, 0.9067, 0.872], ["La", 0.7614, 0.6172, 0.6432], ["O", 0.6116, 0.4102, 0.6748], ["O", 0.6528, 0.6694, 0.8638], ["O", 0.5202, 0.5487, 0.6148], ["La", 0.983, 0.492, 0.8809], ["O", 0.2514, 0.8582, 0.7002], ["Zn", 0.8268, 0.9735, 0.9447], ["O", 0.811, 0.1401, 0.9605], ["Zn", 0.8865, 0.9784, 0.6253], ["Zn", 0.3425, 0.9683, 0.6258], ["Zn", 0.8238, 0.1965, 0.6998], ["La", 0.0794, 0.186, 0.7314], ["La", 0.7382, 0.1714, 0.7606], ["O", 0.5329, 0.3107, 0.9062], ["O", 0.1569, 0.8309, 0.6154], ["La", 0.7963, 0.8926, 0.6931], ["O", 0.0666, 0.695, 0.8522], ["N", 0.5004, 0.5758, 0.7915], ["La", 0.0223, 0.2854, 0.9386], ["O", 0.2195, 0.3643, 0.9647], ["O", 0.0382, 0.9595, 0.7113], ["O", 0.6612, 0.8151, 0.9618], ["O", 0.8368, 0.5902, 0.8951], ["O", 0.3249, 0.1571, 0.9608], ["La", 0.4733, 0.8115, 0.9347], ["Zn", 0.1094, 0.6538, 0.6939], ["La", 0.4306, 0.672, 0.6527], ["O", 0.1368, 0.4181, 0.8595], ["O", 0.179, 0.3096, 0.6142], ["O", 0.5051, 0.0018, 0.9613], ["La", 0.48, 0.4881, 0.7046]]}, "definitions": "The barrier for holes is the channel's valence edge less the insulator's, and that for electrons is the insulator's conduction edge less the channel's. By our own rule, the glass's valence edge passes over one filled level for every 20 anions, which in oxides usually puts it 0.2 to 0.7 eV under the highest, and with nitrogen can put it further. Its conduction edge passes over up to as many empty levels that are spread over fewer than ten atoms.", "run_times": ["r²SCAN and HSE06 on the channel's crystal (4 atoms): 11 s on 16 vCPUs (Intel Xeon).", "melt, quench and vibrations of the glass with PET-MAD, 6 runs (98 atoms): 1,803 to 2,011 s each on 4 vCPUs (AMD EPYC).", "r²SCAN relaxation of the glass in the DFT code, 6 runs (98 atoms): 229 to 930 s each on 16 vCPUs (AMD EPYC, Intel Xeon).", "levels of the glass in the DFT code, once with HSE06 and twice with dielectric-dependent PBE0, 6 runs (98 atoms): 443 to 724 s each on 16 vCPUs (AMD EPYC, Intel Xeon).", "melt and quench of the insulator on the channel with PET-MAD, 10 runs (284 atoms): 761 to 2,189 s each on 16 vCPUs (AMD EPYC, Intel Xeon).", "r²SCAN relaxation of the stack in the DFT code, 10 runs (374 atoms): 537 to 1,206 s each on 16 vCPUs (AMD EPYC, Intel Xeon)."]}